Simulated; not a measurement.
{"formula": "Ca2Cu3ZnAs4", "space_group": "P-4m2", "property": "orbital make-up of the electronic states", "method": {"name": "r²SCAN, with Löwdin's projections of the states", "program": "our DFT code", "known_error": "In our tests on 61 crystals, our DFT code and VASP agreed within 0.05 eV on a centre and 1 point on a share nine times in ten, but another choice of orbitals often changes a share by 10 to 60% of itself, and typically moves a centre by 0.1 eV, or by 0.3 for an early metal's d and 0.7 for a metal's p."}, "notes": ["Our DFT code projects the states on free atoms' orbitals, made orthogonal by Löwdin's method, and our own script averages over energy, so counts and shares are approximate.", "A shell's centre is the mean energy of the middle 80% of its filled states, over all its element's atoms, and its marks are the means around their 10% and 90% points. Its count includes its share of the bonds, so a formally empty shell has one too.", "In our tests against measurement (in arXiv:1505.05245 and arXiv:2007.11150), r²SCAN put the d states of Zn and Cd 1.6 to 3.2 eV too high.", "Energies are from the Fermi level, and states are counted down to −12 eV, or −17 for Zn 3d, As 4s and As 4p. A shell may have gaps between its marks, so its centre is a mean and needn't be a level. Weight in a distant band can pull a mark far out, and the centre too.", "Densities of states are of both spins, and are converged to about 5%, except beside narrow peaks and in dips. Those at the Fermi level are averaged over about 0.1 eV, so beside a steep edge they take in its tail.", "The rest of the states lies in shells that aren't named, such as most elements' outer s, or in no orbital, as between the atoms. Most metals' empty p shells aren't projected on, so their neighbours' counts and shares take in part of that weight.", "The empty d shell of Ca is projected on for the shares, and not for the counts.", "The d shell of Ca is wide enough to take in part of the neighbours' states, so its weight at the Fermi level can be too high."], "structure": {"cell": {"a": 4.22, "c": 10.185}, "sites": [["Ca", "2g", 0, 0.5, 0.2593], ["Cu", "1a", 0, 0, 0], ["Cu", "2g", 0, 0.5, 0.6268], ["Zn", "1b", 0.5, 0.5, 0], ["As", "1c", 0.5, 0.5, 0.5], ["As", "1d", 0, 0, 0.5], ["As", "2g", 0, 0.5, 0.8595]], "relaxed_in": "r²SCAN", "starting_structure": "a calculated one from the Alexandria database"}, "values": {"filled_shells": {"Cu 3d": {"electrons_per_atom": 9.7, "centre_eV": -3.48, "lower_mark_eV": -4.7, "upper_mark_eV": -2.2}, "Zn 3d": {"electrons_per_atom": 10.0, "centre_eV": -8.17, "lower_mark_eV": -8.3, "upper_mark_eV": -8.0}, "As 4s": {"electrons_per_atom": 1.8, "centre_eV": -11.56, "lower_mark_eV": -13.2, "upper_mark_eV": -5.3}, "As 4p": {"electrons_per_atom": 4.3, "centre_eV": -3.85, "lower_mark_eV": -6.6, "upper_mark_eV": -1.1}}, "states_at_the_fermi_level_per_eV_per_atom": 0.12, "mean_states_per_eV_per_atom_in_ranges_from_the_fermi_level": {"−1.5 to 0 eV": 0.3, "−0.3 to 0 eV": 0.15, "0 to 0.3 eV": 0.1, "0 to 1.5 eV": 0.2}, "shares_at_the_fermi_level_percent": {"As 4p": 57, "Cu 3d": 17, "Ca 3d": 12, "As 4s": 7, "the rest": 8}, "states_at_the_fermi_level_per_eV_per_atom_of_its_element": {"Ca 3d": 0.072, "Cu 3d": 0.069, "Zn 3d": 0.002, "As 4s": 0.021, "As 4p": 0.18}}, "ground_state": {"method": "r²SCAN", "program": "our DFT code", "energy_above_hull_meV_per_atom": 55, "magnetic_order": "none"}, "notes_on_the_results": {"notes": ["Within 1.5 eV of the Fermi level the density of states, per eV and atom and averaged over about 0.1 eV, is highest (0.68) at the upper end of that range. Within 1.5 eV of the Fermi level it is lowest (0.095) at +0.20 eV."]}, "run_times": {"this_property": ["Our DFT code, r²SCAN single point with density of states, 2 runs (10 atoms, 324 k-points, 1,792-point k-mesh for the density of states): 32 to 37 s each on 16 vCPUs (AMD EPYC).", "Of these, the runs added for the analysis of the shells (methods run: r²SCAN) used 9.9 vCPU-minutes.", "Of these, the runs added for the analysis of the Fermi level (methods run: r²SCAN) used 8.5 vCPU-minutes.", "A calculation may also rest on runs that weren't added for it."]}}